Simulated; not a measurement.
{"formula": "LaPt2As2", "space_group": "I4/mmm", "property": "plasma frequency and Fermi velocity", "method": {"name": "r²SCAN", "program": "The DFT code and BoltzTraP2 26.3.1", "known_error": "In our tests on 28 metals, its plasma frequencies missed the measured ones by 13% in the median and were mostly too high, most of all in the magnets Fe and FeSn, at 1.7 and 2.6 times the measured."}, "notes": ["BoltzTraP2 interpolated the bands from 1221 irreducible k-points. The sums over the Fermi surface are at 300 K, without spin–orbit coupling. The plasma frequency is Drude's, unscreened. All electrons are taken to have one mean free path λ, which isn't calculated. Correlations that make electrons heavier are left out."], "caution": "The crystal's structure or ground state is in some doubt; see the notes after the results.", "values": {"plasma_frequency_eV": 5.33, "rms_fermi_velocity_1e5_m_per_s": 6.68, "resistivity_times_mean_free_path_1e-16_ohm_m2": 12.4, "lowest_plasma_frequency_eV": 3.91, "highest_plasma_frequency_eV": 5.92, "resistivity_times_mean_free_path_along_best_axis_1e-16_ohm_m2": 10.6, "resistivity_times_mean_free_path_along_worst_axis_1e-16_ohm_m2": 18.9}, "structure": {"cell": {"a": 4.588, "c": 9.605}, "sites": [["La", "2a", 0, 0, 0], ["Pt", "4e", 0, 0, 0.3583], ["As", "4d", 0, 0.5, 0.25]], "relaxed_in": "r²SCAN", "starting_structure": "a calculated one from the Alexandria database"}, "ground_state": {"method": "r²SCAN", "program": "dft", "energy_above_hull_meV_per_atom": 121, "magnetic_order": "none"}, "notes_on_the_results": {"notes": ["The plasma frequency is 5.92 eV in the ab plane and 3.91 along c, with a root mean square of 5.33. On their own k-mesh, these sums have 0.49 states per eV and atom at the Fermi level.", "The resistivity times λ is 10.6 × 10⁻¹⁶ Ω m² in the ab plane and 18.9 along c, with a harmonic mean of 12.4.", "The remaining notes are on the crystal's structure and ground state.", "Another structure of this formula, one built by analogy with a form of LaNi₂As₂, in space group P4/nmm, lies 51 meV per atom below the crystal."]}, "run_times": {"this_property": ["r²SCAN single point with band energies, 5 runs (5 atoms, 432 k-points): from 13 s (bands at 84 k-points) to 38 s (bands at 320 k-points) on 4 vCPUs (Intel Xeon), summing to 2.1 min.", "r²SCAN single point with band energies, 2 runs (5 atoms, 432 k-points): 15 s (bands at 452 k-points) and 15 s (bands at 1,221 k-points) on 16 vCPUs (Intel Xeon).", "BoltzTraP2, band interpolation and Boltzmann transport, 4 runs (5 atoms): from 10 s (4 bands, 84 irreducible k-points) to 18 s (5 bands, 1,221 irreducible k-points) on 4 vCPUs (Intel Xeon), summing to 52 s.", "Together these used 20 vCPU-minutes."]}}